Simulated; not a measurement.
{"formula": "Hf2TiPdN", "space_group": "P4/mmm", "property": "electric field gradients and quadrupole couplings", "method": {"name": "r²SCAN", "program": "dft", "known_error": "In our tests on 74 crystals, 83 quadrupole couplings of various elements lay typically 10% from the measured ones, and within 25% four times in five, though small ones can be far off."}, "notes": ["The gradients are for atoms at rest. Vzz is the tensor's principal value of largest size. A coupling is the size of eQVzz/h, for the isotope's tabulated quadrupole moment Q (Stone, IAEA, INDC(NDS)-0833, 2021).", "Spin–orbit coupling is left out, which can move the gradients at and beside Hf. In our tests it moved some heavy elements' by next to nothing, and Bi's in Bi₂Se₃ by over half."], "caution": "Some of these results are doubtful; see the notes after them.", "values": {"sites": {"Hf": {"Vzz_1e21_V_per_m2": -27.9, "asymmetry": 0.11, "isotope": "177Hf", "quadrupole_coupling_size_MHz": 2272, "highest_NQR_line_MHz": 486}, "Ti": {"Vzz_1e21_V_per_m2": -9.61, "asymmetry": 0.0, "isotope": "49Ti", "quadrupole_coupling_size_MHz": 57.4, "highest_NQR_line_MHz": 12.3}, "Pd": {"Vzz_1e21_V_per_m2": null}, "N": {"Vzz_1e21_V_per_m2": -0.38, "asymmetry": 0.0, "Vzz_axis": "along c (towards a neighbouring Ti)", "isotope": "14N", "quadrupole_coupling_size_MHz": 0.187, "highest_NQR_line_MHz": 0.14}}}, "structure": {"cell": {"a": 4.375, "c": 4.1}, "sites": [["Hf", "2e", 0, 0.5, 0.5], ["Ti", "1a", 0, 0, 0], ["Pd", "1c", 0.5, 0.5, 0], ["N", "1b", 0, 0, 0.5]], "relaxed_in": "r²SCAN", "starting_structure": "a calculated one from the Alexandria database"}, "ground_state": {"method": "r²SCAN", "program": "dft", "energy_above_hull_meV_per_atom": 104, "magnetic_order": "none"}, "notes_on_the_results": {"notes": ["In 10²¹ V/m², Vzz comes out as +0.73 (asymmetry 0.00) at Pd. That isn't given as a value, since it's what is left of large parts that cancel, on which our codes have disagreed.", "By Löwdin's projections, N's p orbital along the axis of Vzz holds 1.42 electrons, and the two across it 1.41 each on average. These counts move charge from anions to cations, so they compare only between sites with like neighbours, and to about 0.03 electron. In our tests an imbalance of under 0.2 electron followed the gradient poorly.", "At Hf and Ti, a coarser mesh of k-points may change the gradient by up to a quarter, or by 0.04 × 10²¹ V/m² where it is small."]}, "run_times": {"this_property": ["r²SCAN single point with electric field gradients, 2 runs (5 atoms): 19 s (2,420 k-points) and 34 s (4,732 k-points) on 4 vCPUs (AMD EPYC).", "r²SCAN single point (5 atoms, 1,134 k-points): 13 s on 4 vCPUs (AMD EPYC).", "Together these used 4.4 vCPU-minutes."]}}